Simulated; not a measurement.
{"material": "amorphous As₄₄Se₅₆", "nominal_atomic_percent": {"As": 44.0, "Se": 56.0}, "how_its_cells_were_made": "A learned potential (a NEP) cooled 6 melts of about 100 atoms (starting temperature 1200 K) at 0.7 K/ps, under 0.3 GPa, and another, PET-MAD, annealed them. VASP, in r²SCAN+rVV10 without spin, then relaxed each glass's atoms and volume at 0 K. The melts were cooled under a load, which was chosen to bring six trial glasses near their measured densities. So fast a quench leaves more disorder than a real glass has, and the composition may really crystallise or unmix.", "cell": "Number 6 of 6. One cell's values scatter about the glass's.", "atoms_in_the_cell": {"As": 44, "Se": 56}, "structure": {"method": "A learned potential's quench, last relaxed in r²SCAN+rVV10 by our DFT code.", "cubic_cell_side_angstrom": 14.319, "positions_angstrom": {"As": [[10.43, 9.5, 12.11], [5.16, 4.1, 12.03], [4.23, 0.51, 8.35], [12.86, 0.51, 7.84], [11.2, 9.22, 0.12], [11.31, 5.75, 10.37], [13.96, 7.82, 9.13], [4.45, 3.66, 3.68], [4.03, 9.98, 12.95], [1.44, 13.34, 14.06], [5.44, 0.22, 2.93], [11.23, 1.47, 2.16], [12.18, 11.57, 8.64], [12.61, 11.71, 5.03], [6.79, 3.55, 1.06], [13.47, 6.64, 2.57], [6.15, 0.68, 9.94], [4.34, 3.69, 8.41], [1.41, 0.75, 5.74], [1.21, 8.55, 4.49], [10.04, 9.82, 3.51], [8.81, 8.21, 7.07], [2.29, 4.71, 4.37], [2.63, 0.35, 11.22], [8.79, 12.17, 11.05], [4.96, 6.12, 8.66], [13.42, 13.04, 2.04], [5.9, 10.08, 1.65], [0.37, 9.64, 12.6], [3.35, 7.7, 5.42], [10.37, 2.86, 8.19], [1.17, 5.1, 8.85], [4.39, 13.04, 1.14], [5.77, 11.56, 10.01], [11.56, 1.24, 11.29], [1.15, 9.99, 6.49], [8.56, 7.15, 1.55], [5.4, 1.04, 6.2], [8.8, 5.57, 9.91], [1.16, 3.99, 2.25], [9.56, 1.96, 0.38], [7.94, 1.62, 4.23], [10.47, 0.12, 13.26], [6.56, 6.85, 4.13]], "Se": [[1.95, 12.46, 11.85], [0.28, 9.89, 10.12], [13.13, 4.25, 2.7], [14.19, 12.94, 8.56], [6.36, 12.04, 0.24], [10.91, 13.43, 7.65], [13.97, 6.8, 4.94], [11.11, 11.84, 11.63], [6.67, 8.44, 5.94], [7.77, 13.94, 2.86], [8.11, 10.24, 12.33], [10.81, 3.81, 13.81], [10.17, 7.06, 14.03], [4.68, 13.41, 4.93], [7.76, 0.67, 6.48], [0.71, 11.86, 5.02], [12.23, 4.25, 8.72], [4.95, 0.39, 11.99], [8.24, 14.06, 12.53], [2.02, 3.13, 6.17], [8.64, 4.71, 2.08], [8.89, 10.62, 7.57], [4.82, 4.85, 1.61], [13.39, 12.92, 13.96], [10.31, 2.08, 4.27], [7.18, 4.57, 13.21], [9.61, 2.34, 10.44], [2.74, 6.92, 8.39], [3.7, 11.03, 2.24], [5.8, 4.88, 5.33], [1.7, 1.29, 13.24], [3.86, 12.49, 8.78], [0.18, 6.16, 10.81], [10.05, 7.36, 3.45], [11.03, 13.4, 2.3], [4.51, 9.6, 10.56], [8.74, 4.57, 7.73], [9.14, 10.22, 1.34], [12.65, 2.8, 12.78], [4.52, 7.83, 3.31], [12.22, 10.03, 6.68], [6.25, 3.16, 9.94], [5.33, 6.29, 11.08], [13.38, 0.92, 5.44], [6.65, 11.29, 7.75], [2.03, 0.41, 3.42], [2.33, 8.28, 12.91], [13.2, 7.9, 13.07], [2.59, 3.58, 10.06], [5.5, 8.49, 14.17], [0.15, 0.99, 2.13], [11.54, 7.82, 9.21], [1.37, 6.32, 1.61], [3.55, 9.98, 6.28], [7.98, 7.73, 9.29], [12.42, 10.17, 3.11]]}}, "density": {"method": "The volume that VASP's r²SCAN+rVV10 gave after the learned potential's quench.", "known_error": "It was about 4% under the measured density in 32 chalcogenide glasses and films.", "g_per_cm3": 4.37}, "thermal_conductivity": {"method": "Calculated by the harmonic theory of Allen and Feldman, in r²SCAN+rVV10 without spin, by our plane-wave PAW DFT code. That relaxed the cell's atoms again at its volume, to 0.003 eV/Å, and found its force constants by perturbation theory, at 300 eV and Γ. They were interpolated to 4×4×4 wavevectors, with the long-ranged forces of the Born charges. A mode's diffusivity sums its couplings to the others by the heat flux, and we gave that sum's delta function a Gaussian's standard deviation of 0.39 meV, which is four spacings of the lower half of the modes. The modes have Bose–Einstein statistics, and the structure is frozen at every temperature. Anharmonicity, the long free paths of sound waves, any electrons' heat and a film's interfaces are left out.", "known_error": "It usually reads low, and it failed its check on changes. For about 35 chalcogenide glasses and films at room temperature, it gave a median of about 0.75 of the measured value, and 0.6 to 1.15 for eight in ten. Most bulk selenides read about 0.7, as did Ge₂Sb₂Te₅, the best-measured film, while one laboratory's films and two Te-rich glasses mostly read high. It followed the changes among bulk Ge–Ga–Se glasses, but among like tellurides it did worse than assuming none. Other temperatures are unchecked, and many such glasses soften or crystallise below 600 K.", "at_300_k_w_per_m_k": 0.145, "along_x_y_and_z_at_300_k_w_per_m_k": [0.161, 0.131, 0.144], "by_temperature_w_per_m_k": {"100 K": 0.13, "150 K": 0.138, "200 K": 0.142, "250 K": 0.144, "300 K": 0.145, "400 K": 0.146, "500 K": 0.147, "600 K": 0.147}}, "dielectric_response": {"method": "Perturbation theory in r²SCAN+rVV10 by our DFT code, on one shifted k-point, with the ions' part from the harmonic modes at Γ. One soft mode can dominate that part in a cell.", "known_error": "These weren't checked against measurements, and defect levels in a quenched cell's gap can inflate them. In 99 chalcogenide cells the electronic constant was a median 6% above that of a method in VASP, and the static one 9%. In this cell, the program warned that the k-points may be too few for this response.", "electronic_dielectric_constant": 8.46, "static_dielectric_constant": 12.1, "mean_born_charges_e": {"As": 1.5, "Se": -1.18}}, "run_times": ["r²SCAN+rVV10 relaxation, perturbation theory with a field and Allen–Feldman sums in our DFT code (100 atoms): 1,128 s on 16 vCPUs (AMD EPYC)."]}